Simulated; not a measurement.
{"formula": "As2Se3", "space_group": "P2_1/c", "property": "a dopant's or impurity's charge states, levels and formation energy", "of": {"defect": "Ta on As's site", "site": ["As", "4e", 0.3747, 0.1973, 0.7645]}, "series": ["Guests on As's site in As2Se3 (P2_1/c)", "Ta on As's site in different crystals"], "results": {"r²SCAN+rVV10": {"method": {"name": "r²SCAN+rVV10 supercell at one k-point, searched from several starting structures in PBEsol, corrected for its size, and set against HSE06's band edges", "program": "VASP 6.6.1 for the supercells and the alignment of the band edges, and our DFT code for the host's permittivities, gap in HSE06 and competing phases, with our own scripts for the search, the relaxations and the size correction", "known_error": "As it's run here, against 33 measured levels of 4d and 5d metals on a site (21 in Si or Ge), this method was 0.18 eV off on average, or 14% of the gap (35% at worst), and mostly too high, where guessing mid-gap is 26% off. Any that it didn't find in the gap (5) count as at its edge. That passed our mark. The tests of the method as it's run here weren't blind: the calculation, and our rules for which values count, were refined after results on those cases had been seen, though nothing was fitted to them. Formation energies were checked only for 8 interstitial 3d metals in Si, and were 0.43 eV (16%) from measured ones on average, and mostly too low.", "formation_energies": "They are VASP's, and aren't shifted to our DFT code's, since no repeat in that code gave one. Only one of the host's elements is set by our DFT code's formation energy of the host. VASP's PAW files here are lighter, and on 247 binary compounds such files' formation energies differed from our DFT code's by 2% on average, but by up to 0.6 eV an ion in oxides."}, "values": {"stable_charges": null, "transition_levels": null, "formation_energy_with_fermi_level_at_valence_band_top_eV": null, "formation_energy_with_fermi_level_in_mid_gap_eV": null}}, "HSE06": {"method": {"name": "HSE06 supercell at one k-point, with the atoms relaxed from where r²SCAN+rVV10 left them after a search in PBEsol, and corrected for its size", "program": "Our DFT code, after the semilocal runs in VASP 6.6.1, with our own scripts for the search, the relaxations and the size correction", "known_error": "As it's run here, against 33 measured levels of 4d and 5d metals on a site (21 in Si or Ge), this method was 0.12 eV off on average, or 10% of the gap (32% at worst), and mostly too high, where guessing mid-gap is 26% off. Any that it didn't find in the gap (6) count as at its edge. That passed our mark. The tests of the method as it's run here weren't blind: the calculation, and our rules for which values count, were refined after results on those cases had been seen, though nothing was fitted to them."}, "values": {"stable_charges": null, "transition_levels": null}}, "DD-RSH-CAM": {"method": {"name": "DD-RSH-CAM supercell at one k-point, with the atoms relaxed from where r²SCAN+rVV10 left them after a search in PBEsol, and corrected for its size", "program": "Our DFT code, after the semilocal runs in VASP 6.6.1, with our own scripts for the search, the relaxations and the size correction", "known_error": "As it's run here, against 31 measured levels of 4d and 5d metals on a site (21 in Si or Ge), this method was 0.17 eV off on average, or 13% of the gap (32% at worst), and mostly too high, where guessing mid-gap is 25% off. Any that it didn't find in the gap (6) count as at its edge. That passed our mark. It gave no value for 2 more. The tests of the method as it's run here weren't blind: the calculation, and our rules for which values count, were refined after results on those cases had been seen, though nothing was fitted to them."}, "values": {"stable_charges": null, "transition_levels": null}}}, "explaining_quantities": {"about": "These are for the first supercell, and the charges that came out stable, except those whose energy is only an estimate. Each functional relaxes from the last one's structure, and stops once it's predicted to gain under 8 meV more (16 in r²SCAN, after its first step), so distances may be a few hundredths of an Å off its own minimum, or still the last one's. One k-point can split bonds that should be equal, by as much as 6% for a soft centre in a narrow gap, and so a splitting of that size doesn't show a real distortion. A guest's move off its site may be false too. Orbitals are Kohn–Sham ones at the supercell's one k-point, which misses the band edges, and count from that functional's own valence-band top with no correction for the cell's charge, so they aren't transition levels. The nearest atoms needn't all be bonded.", "host_band_edges_on_r²SCAN+rVV10's_structure_with_the_mean_potentials_aligned": {"r²SCAN+rVV10": {"valence_band_top_eV": 0.0, "conduction_band_bottom_eV": 1.48}, "HSE06": {"valence_band_top_eV": -0.25, "conduction_band_bottom_eV": 1.75}}, "r²SCAN+rVV10": {"moments_and_shares": "within VASP's atomic spheres", "nearest_atoms_of_the_replaced_atom_Å": {"Se": [2.41, 2.42, 2.44]}, "by_charge": {"+2": {"is_settled": false, "nearest_atoms_Å": {"Se": [2.36, 2.47, 2.48, 2.62, 2.84]}, "guest_off_its_site_Å": 0.68, "largest_move_of_a_host_atom_Å": 0.44, "the_cell's_moment_μB": 0, "highest_filled_orbital": {"eV": -0.15, "percent_on_the_guest": 0}, "lowest_empty_orbital": {"eV": 0.91, "percent_on_the_guest": 51}}, "+1": {"is_settled": false, "nearest_atoms_Å": {"Se": [2.4, 2.46, 2.5, 2.57]}, "guest_off_its_site_Å": 0.6, "largest_move_of_a_host_atom_Å": 0.54, "the_cell's_moment_μB": 1, "moment_on_the_guest_μB": 0.5, "highest_filled_orbital": {"eV": 0.66, "percent_on_the_guest": 52}, "lowest_empty_orbital": {"eV": 1.34, "percent_on_the_guest": 29}}, "-1": {"is_settled": false, "nearest_atoms_Å": {"Se": [2.41, 2.56, 2.58, 2.62, 2.72], "As": [2.72]}, "guest_off_its_site_Å": 0.96, "largest_move_of_a_host_atom_Å": 1.14, "the_cell's_moment_μB": 1, "moment_on_the_guest_μB": 0.03, "highest_filled_orbital": {"eV": 0.45, "percent_on_the_guest": 6}, "lowest_empty_orbital": {"eV": 1.22, "percent_on_the_guest": 17}}, "-2": {"is_settled": false, "nearest_atoms_Å": {"Se": [2.51, 2.57, 2.59, 2.68, 2.75, 2.86], "As": [2.7]}, "guest_off_its_site_Å": 0.87, "largest_move_of_a_host_atom_Å": 1.18, "the_cell's_moment_μB": 0, "highest_filled_orbital": {"eV": 0.76, "percent_on_the_guest": 5}, "lowest_empty_orbital": {"eV": 1.34, "percent_on_the_guest": 44}}}}, "HSE06": {"moments_and_shares": "Hirshfeld's and Voronoi's, in our DFT code", "nearest_atoms_of_the_replaced_atom_Å": {"Se": [2.4, 2.41, 2.43]}, "by_charge": {"+2": {"is_settled": false, "nearest_atoms_Å": {"Se": [2.36, 2.46, 2.46, 2.61, 2.85]}, "guest_off_its_site_Å": 0.69, "largest_move_of_a_host_atom_Å": 0.47, "the_cell's_moment_μB": 0, "highest_filled_orbital": {"eV": -0.16, "percent_on_the_guest": 0}, "lowest_empty_orbital": {"eV": 1.38, "percent_on_the_guest": 38}}, "+1": {"is_settled": false, "nearest_atoms_Å": {"Se": [2.4, 2.45, 2.48, 2.58]}, "guest_off_its_site_Å": 0.6, "largest_move_of_a_host_atom_Å": 0.53, "the_cell's_moment_μB": 1, "moment_on_the_guest_μB": 0.66, "highest_filled_orbital": {"eV": 0.62, "percent_on_the_guest": 43}, "lowest_empty_orbital": {"eV": 1.89, "percent_on_the_guest": 19}}, "0": {"is_settled": false, "nearest_atoms_Å": {"Se": [2.31, 2.53, 2.57, 2.59], "As": [2.72]}, "guest_off_its_site_Å": 0.83, "largest_move_of_a_host_atom_Å": 0.75, "the_cell's_moment_μB": 0, "highest_filled_orbital": {"eV": 0.48, "percent_on_the_guest": 10}, "lowest_empty_orbital": {"eV": 1.94, "percent_on_the_guest": 25}}, "-1": {"is_settled": false, "nearest_atoms_Å": {"Se": [2.38, 2.54, 2.55, 2.61, 2.73], "As": [2.7]}, "guest_off_its_site_Å": 1.0, "largest_move_of_a_host_atom_Å": 1.17, "the_cell's_moment_μB": 1, "moment_on_the_guest_μB": 0.03, "highest_filled_orbital": {"eV": 0.55, "percent_on_the_guest": 5}, "lowest_empty_orbital": {"eV": 1.72, "percent_on_the_guest": 10}}, "-2": {"is_settled": false, "nearest_atoms_Å": {"Se": [2.5, 2.57, 2.58, 2.66, 2.76, 2.83], "As": [2.69]}, "guest_off_its_site_Å": 0.89, "largest_move_of_a_host_atom_Å": 1.23, "the_cell's_moment_μB": 0, "highest_filled_orbital": {"eV": 0.95, "percent_on_the_guest": 3}, "lowest_empty_orbital": {"eV": 1.87, "percent_on_the_guest": 28}}}}, "DD-RSH-CAM": {"moments_and_shares": "Hirshfeld's and Voronoi's, in our DFT code", "nearest_atoms_of_the_replaced_atom_Å": {"Se": [2.4, 2.41, 2.43]}, "by_charge": {"+2": {"is_settled": false, "nearest_atoms_Å": {"Se": [2.36, 2.46, 2.46, 2.61, 2.85]}, "guest_off_its_site_Å": 0.69, "largest_move_of_a_host_atom_Å": 0.47, "the_cell's_moment_μB": 0, "highest_filled_orbital": {"eV": -0.17, "percent_on_the_guest": 0}, "lowest_empty_orbital": {"eV": 1.51, "percent_on_the_guest": 38}}, "+1": {"is_settled": false, "nearest_atoms_Å": {"Se": [2.41, 2.46, 2.49, 2.58]}, "guest_off_its_site_Å": 0.6, "largest_move_of_a_host_atom_Å": 0.53, "the_cell's_moment_μB": 1, "moment_on_the_guest_μB": 0.69, "highest_filled_orbital": {"eV": 0.53, "percent_on_the_guest": 43}, "lowest_empty_orbital": {"eV": 2.04, "percent_on_the_guest": 19}}, "0": {"is_settled": false, "nearest_atoms_Å": {"Se": [2.31, 2.53, 2.56, 2.58], "As": [2.75]}, "guest_off_its_site_Å": 0.81, "largest_move_of_a_host_atom_Å": 0.73, "the_cell's_moment_μB": 0, "highest_filled_orbital": {"percent_on_the_guest": 10}, "lowest_empty_orbital": {"eV": 2.04, "percent_on_the_guest": 26}}, "-1": {"is_settled": false, "nearest_atoms_Å": {"Se": [2.38, 2.55, 2.56, 2.61, 2.72], "As": [2.7]}, "guest_off_its_site_Å": 0.99, "largest_move_of_a_host_atom_Å": 1.17, "the_cell's_moment_μB": 1, "moment_on_the_guest_μB": 0.03, "highest_filled_orbital": {"eV": 0.54, "percent_on_the_guest": 5}, "lowest_empty_orbital": {"eV": 1.84, "percent_on_the_guest": 10}}, "-2": {"is_settled": false, "nearest_atoms_Å": {"Se": [2.5, 2.57, 2.58, 2.66, 2.76, 2.83], "As": [2.7]}, "guest_off_its_site_Å": 0.89, "largest_move_of_a_host_atom_Å": 1.23, "the_cell's_moment_μB": 0, "highest_filled_orbital": {"eV": 0.94, "percent_on_the_guest": 3}, "lowest_empty_orbital": {"eV": 2.0, "percent_on_the_guest": 29}}}}}, "structure": {"host": {"relaxed_in": "r²SCAN+rVV10", "relaxed_by": "our DFT code", "cell": {"a": 4.322, "b": 9.996, "c": 12.807, "beta": 109.2}, "sites": [["As", "4e", 0.108, 0.1757, 0.4892], ["As", "4e", 0.3747, 0.1973, 0.7645], ["Se", "4e", 0.1281, 0.6193, 0.5974], ["Se", "4e", 0.3178, 0.0911, 0.3468], ["Se", "4e", 0.4401, 0.702, 0.3782]], "starting_structure": "a measured one from the Crystallography Open Database"}, "defect_in_r²SCAN+rVV10": {"supercell_vectors_Å": [[0.0, 9.996, 0.0], [0.104, 0.0, 12.094], [12.967, 0.0, 0.006]], "the_16_nearest_atoms_from_the_guest_by_charge_Å": {"+2, not settled": [["Se", -0.18, 2.08, 1.12], ["Se", 1.63, 0.33, -1.83], ["Se", 1.69, -1.08, 1.46], ["Se", -1.91, -1.22, 1.33], ["Se", -2.18, 0.55, -1.74], ["As", -1.67, 0.77, 2.74], ["As", 0.37, -0.77, -3.64], ["As", -3.8, -0.38, -0.15], ["As", 2.68, 0.89, 2.59], ["Se", -1.97, -3.27, -1.5], ["Se", 2.33, -3.27, -1.45], ["Se", -0.17, -0.3, 4.26], ["Se", 0.22, 3.78, -2.08], ["Se", 0.35, -4.36, 1.28], ["Se", 4.21, 1.65, 0.87], ["Se", -4.25, 1.71, 0.9]], "+1, not settled": [["Se", -0.36, 2.09, 1.12], ["Se", 1.67, -0.98, 1.51], ["Se", 1.64, 0.32, -1.86], ["Se", -1.91, -1.22, 1.22], ["Se", -2.36, 0.61, -1.81], ["As", -1.73, 0.72, 2.69], ["As", 0.32, -0.72, -3.63], ["As", 2.7, 0.97, 2.6], ["As", -3.91, -0.37, -0.21], ["Se", -2.08, -3.25, -1.52], ["Se", 2.23, -3.27, -1.44], ["Se", -0.24, -0.31, 4.27], ["Se", 0.11, 3.8, -2.09], ["Se", 0.27, -4.32, 1.27], ["Se", 4.22, 1.77, 0.89], ["Se", -0.28, 1.43, -4.49]], "-1, not settled": [["Se", 0.67, 2.19, 0.72], ["Se", 1.77, -1.4, 1.2], ["Se", -1.9, 0.52, -1.66], ["Se", 1.66, 0.33, -2.0], ["As", -1.37, 0.38, 2.31], ["Se", -1.9, -1.63, 1.06], ["As", 2.72, 0.51, 2.32], ["As", -3.63, -0.65, -0.44], ["As", 0.44, -0.93, -3.67], ["Se", -0.09, -0.71, 4.02], ["Se", 0.12, 3.56, -2.4], ["Se", 2.2, -3.42, -1.87], ["Se", -4.26, 1.33, 0.75], ["Se", -2.13, -3.62, -1.77], ["Se", 4.34, 1.28, 0.66], ["Se", 0.24, -4.51, 0.98]], "-2, not settled": [["Se", 2.03, 0.97, -1.12], ["Se", -0.97, -2.32, -0.54], ["Se", -0.05, 2.12, 1.48], ["Se", 1.69, -0.95, 1.85], ["As", 0.57, -0.1, -2.63], ["Se", -2.24, 1.14, -1.12], ["Se", -1.92, -0.7, 2.0], ["As", -3.76, 0.17, 0.56], ["As", -1.45, 1.33, 3.28], ["As", 2.57, 0.98, 3.01], ["Se", 2.6, -3.11, -0.73], ["Se", -0.19, 1.96, -3.77], ["As", 0.08, -3.52, -2.47], ["Se", 0.21, 4.32, -1.43], ["As", -3.64, -0.33, -2.8], ["Se", 0.46, -4.18, 2.01]]}}}, "notes": {"on all the methods": ["Charges from +2 to −4 were calculated, in a supercell of 60 atoms whose images lie 10.0 Å apart. There, at one mean-value k-point, away from Γ, VASP relaxed 51 defect structures with PBEsol, and then, with r²SCAN+rVV10, the best at each charge that the defect held. A relaxation stops, often at its first step in the second functional, once it is predicted to gain under 4 meV more in the first or 8 meV in the second (16 after its first step), and that gain is counted. One that runs out of steps may have up to 50 meV left. The size correction (after Kumagai and Oba) uses a static permittivity of 7.4 to 14.9 by axis. Each of two sites of As had its own search through the charges. The numbers here are for the site As2, on which the defect costs least in r²SCAN+rVV10, to within 0.05 eV, at a charge of −1.", "The levels on the other site are only for information, and are from r²SCAN+rVV10's energies, counted from HSE06's valence-band top. On As1 it costs 0.14 eV more in mid-gap, and has (+2/+1) at 0.75 eV; (+1/0) at 1.18 eV; (0/−1) at 1.35 eV; (−1/−2) at 1.77 eV, though not all of that is settled.", "Only the nearest neighbours are listed, so longer bonds may be left out.", "An element's sites are numbered in the order in which the structure lists them.", "Every value leaves out spin–orbit coupling, which in r²SCAN+rVV10 hardly changes the host's gap. It is strong in the 5d shell of Ta, so any level or spin that involves that shell is less sure.", "The host was relaxed with its symmetry kept. On a coarser k-mesh that both codes took, VASP's gap with the supercell's PAW files differs from our DFT code's in HSE06 by −0.006 eV (−0.3%), and in DD-RSH-CAM by +0.011 eV (+0.5%).", "DD-RSH-CAM's share of exact exchange comes from the electronic permittivity in r²SCAN, and wasn't made self-consistent. Fitted to the screening in the random-phase approximation on r²SCAN's bands, its inverse range is 1.20 Å⁻¹.", "The search can miss a lower structure. In the quickest 59 settled defects of a random sample, twelve further random starting structures at each charge that they held lowered the least energy at some Fermi level by over 0.1 eV in 8, in r²SCAN's first supercell, and by up to 1.3 eV (26% of that gap). This record's search had no such random structures.", "These energies are the first supercell's alone, at one k-point. ", "To scale any error here, 0.1 eV is 5% of this crystal's gap in HSE06. The tests and other runs of ours that the methods' notes cite mostly used earlier builds of the programs."], "on r²SCAN+rVV10": ["The band edges are HSE06's, by our DFT code, 2.0 eV apart, with the top placed by VASP. Aligned by the mean electrostatic potential, HSE06's valence-band top lies 0.25 eV below r²SCAN+rVV10's, and its conduction-band bottom 0.26 eV above r²SCAN+rVV10's, whose gap is 1.48 eV with the supercell's settings. Unless it is said below, a deep level stays put while those edges move, so its depth changes by that edge's shift.", "The defect's levels aren't settled, since at a charge of +2, 0 and −4 a rearrangement reached the far half of the cell. Started from the same rearrangement, the perfect supercell gains nothing that matters in PBEsol, so the rearrangement is the defect's own, and reaches too far for this cell.", "The study goes on without counting those runs of the defect, so none of the numbers below is settled. That leaves no calculated state at a charge of −4, though one there may be stable. It may lie far lower, so any formation energy below may be far too high, and any charge beyond those that were calculated is a guess. As the Fermi level rises through the gap, the defect's charge goes from +2 to +1, then −1, then −2. (+2/+1) lies 0.64 eV above the valence-band top and 1.36 eV below the conduction-band bottom. (+1/−1) lies 1.13 eV above the valence-band top and 0.87 eV below the conduction-band bottom. It takes more than one electron at once (negative U), and there the charge 0 lies 0.15 eV higher. (−1/−2) lies 1.88 eV above the valence-band top and 0.12 eV below the conduction-band bottom.", "At a charge of +2, it has 5 Se at 2.36 to 2.84 Å, where As had 3 Se at 2.41 to 2.44 Å, and lies 0.7 Å off the site. At a charge of +1, with one unpaired electron and 65% of the atoms' spin on one Ta, it has 4 Se at 2.40 to 2.57 Å, where As had 3 Se at 2.41 to 2.44 Å, and lies 0.6 Å off the site. At a charge of −1, with one unpaired electron and 55% of the atoms' spin on one As, it has 5 Se at 2.41 to 2.72 Å and 1 As at 2.72 Å, where As had 3 Se at 2.41 to 2.44 Å, and lies 1.0 Å off the site, and one Se atom has moved 1.1 Å away from the defect's site. At a charge of −2, it has 6 Se at 2.51 to 2.86 Å and 1 As at 2.70 Å, where As had 3 Se at 2.41 to 2.44 Å, and lies 0.9 Å off the site, and one Se atom has moved 1.2 Å towards the defect's site.", "Formation energy, not settled: 2.48 eV with the Fermi level in mid-gap (0.84 eV at the valence-band top and 1.61 eV at the conduction-band bottom), under the conditions of growth that favour the defect most, with chemical potentials, counted from the elements at 0 K, of −2.36 eV for Ta and 0.00 eV for As, in equilibrium with elemental As and solid TaSe₃ from the Materials Project.", "At a charge of 0 the defect can capture an electron from the conduction-band bottom, which frees 1.02 eV. Its luminescence isn't settled, since its levels aren't, so these numbers are only for information. The atoms then move, by 16.1 amu^½ Å in mass-weighted distance, and give 0.92 eV to phonons, so the emission peaks at 0.11 eV. That makes the band 0.18 eV wide at half its height in the cold, and 0.51 eV at 300 K. The two states' parabolas cross 0.00 eV up, which is the classical barrier to capture without light. Any error in HSE06's gap passes into these energies. This capture is at the level (0/−1), 0.97 eV above the valence-band top and 1.02 eV below the conduction-band bottom. That isn't among the levels above, since the state at a charge of 0 misses being stable by 0.15 eV where it comes nearest. In that state, it has 4 Se at 2.37 to 2.51 Å, where As had 3 Se at 2.41 to 2.44 Å, and lies 0.6 Å off the site, and one Se atom has moved 0.7 Å towards the defect's site.", "At a charge of +2, 0, −2 and −4 at least one starting structure didn't settle, or moved atoms too far out for this cell, and is left out. Where Ta has a partly filled d or f shell, its levels are less sure, since r²SCAN misplaces such a shell. That near the conduction-band bottom, and at so high a charge, (−1/−2) may not lie in the gap at all, given the error of the correction for the cell's size.", "These further numbers aren't settled. States at a charge of +2, 0 and −4 aren't counted, since a rearrangement reached the far half of the cell. If they are counted, then by r²SCAN+rVV10's own states, at +2, +1, 0, −1, −2, −3 and −4, (−2/−4) lies 0.02 eV below the conduction-band bottom, the uncounted state at a charge of +2 misses being stable by 0.00 eV and the uncounted state at a charge of 0 misses being stable by 0.14 eV.", "The chemical potentials rest on energies at 0 K in r²SCAN+rVV10, by our DFT code, of the elements, the host and any competing phases, each relaxed within its symmetry and searched for lower magnetic states in small cells. Those phases were picked from lists of known and predicted crystals by earlier calculations and learned potentials' estimates, so one may have been missed. Unmeasured cells that seem to be only the host with a little of the guest weren't counted."], "on HSE06": ["The defect's levels aren't settled, since at a charge of +2, 0 and −4 a rearrangement reached the far half of the cell. Started from the same rearrangement, the perfect supercell gains nothing that matters in PBEsol, so the rearrangement is the defect's own, and reaches too far for this cell. The study goes on without counting those runs of the defect, so none of the numbers below is settled. That leaves no calculated state at a charge of −4, though one there may be stable. It may lie far lower, so any formation energy below may be far too high, and any charge beyond those that were calculated is a guess.", "Our DFT code then relaxed the perfect cell and ten of the defect's structures in HSE06, on the same lattice but without dispersion forces. The perfect cell's atoms moved by up to 0.03 Å, which gained 0.11 eV, and the defect's structures were given the same moves beforehand. The valence-band top and the gap of 2.04 eV are HSE06's by our DFT code for the crystal's own cell, whose atoms were relaxed likewise, but on a k-mesh and with its symmetry kept. That widened the gap by 0.04 eV.", "At each structure's end our DFT code searched for a lower electronic state, with the net spin free. The atoms were held in that search, so it can miss a state that is lower only once they have moved. At a charge of 0 the state that counts is that search's, with no net spin, and lies 0.40 eV below the state with two unpaired electrons from which the search began, which is part of its gain on relaxing.", "As the Fermi level rises through the gap, the defect's charge goes from +2 to +1, then 0, then −1, then −2. (+2/+1) lies 0.61 eV above the valence-band top and 1.43 eV below the conduction-band bottom. (+1/0) lies 1.13 eV above the valence-band top and 0.91 eV below the conduction-band bottom. (0/−1) lies 1.25 eV above the valence-band top and 0.79 eV below the conduction-band bottom. (−1/−2) lies 2.02 eV above the valence-band top and 0.02 eV below the conduction-band bottom.", "Counting from the valence-band top, the study from r²SCAN+rVV10's energies, in HSE06's gap of 2.00 eV on r²SCAN's structure, has (+2/+1) at 0.64 eV; (+1/−1) at 1.13 eV; (−1/−2) at 1.88 eV.", "At a charge of +2, it has 5 Se at 2.36 to 2.85 Å, where As had 3 Se at 2.40 to 2.43 Å, and lies 0.7 Å off the site. At a charge of +1, with one unpaired electron and 66% of the atoms' spin on one Ta, it has 4 Se at 2.40 to 2.58 Å, where As had 3 Se at 2.40 to 2.43 Å, and lies 0.6 Å off the site. At a charge of 0, it has 4 Se at 2.31 to 2.59 Å and 1 As at 2.72 Å, where As had 3 Se at 2.40 to 2.43 Å, and lies 0.8 Å off the site, and 2 Se atoms have moved 0.6 to 0.7 Å off their sites. At a charge of −1, with one unpaired electron and 57% of the atoms' spin on one As, it has 5 Se at 2.38 to 2.73 Å and 1 As at 2.70 Å, where As had 3 Se at 2.40 to 2.43 Å, and lies 1.0 Å off the site, and one Se atom has moved 1.2 Å away from the defect's site. At a charge of −2, it has 6 Se at 2.50 to 2.83 Å and 1 As at 2.69 Å, where As had 3 Se at 2.40 to 2.43 Å, and lies 0.9 Å off the site, and one Se atom has moved 1.2 Å towards the defect's site.", "The defect's own relaxation in HSE06 gained 0.02 eV at +2, 0.03 eV at +1, 0.43 eV at 0, 0.04 eV at −1, 0.07 eV at −2 and 0.07 eV at −3.", "At a charge of 0 the defect can capture a hole from the valence-band top, which frees 1.13 eV. Its luminescence isn't settled, since its levels aren't, so these numbers are only for information. The atoms then move, by 11.8 amu^½ Å in mass-weighted distance, and give 0.71 eV to phonons, so the emission peaks at 0.41 eV. Of that relaxation, 0.03 eV is the correction for the cell's size, mostly for the ions' polarisation beyond it. The motion and its forces are only those within the cell. By the forces that set off that motion, the phonons' mean energy is 11 meV, and so the Huang–Rhys factor is 63. That makes the band 0.21 eV wide at half its height in the cold, and 0.46 eV at 300 K. The two states' parabolas cross 0.06 eV up, which is the classical barrier to capture without light. Any error in HSE06's gap passes into these energies.", "At a charge of +2, 0, −2 and −4 at least one starting structure didn't settle, or moved atoms too far out for this cell, and is left out. Where Ta has a partly filled d or f shell, its levels are less sure, since its starting structures and spins come from semilocal functionals, and a hybrid too can misplace such a shell. That near the conduction-band bottom, and at so high a charge, (−1/−2) may not lie in the gap at all, given the error of the correction for the cell's size.", "These further numbers aren't settled. States at a charge of +2, 0 and −4 aren't counted, since a rearrangement reached the far half of the cell before the hybrid's own relaxation. If they are counted, then by HSE06's own states, at +2, +1, 0, −1, −2, −3 and −4, (+2/+1) lies 0.68 eV above the valence-band top, the uncounted state at a charge of 0 misses being stable by 0.18 eV and the uncounted state at a charge of −4 misses being stable by 0.15 eV."], "on DD-RSH-CAM": ["The defect's levels aren't settled, since at a charge of +2, 0 and −4 a rearrangement reached the far half of the cell. Started from the same rearrangement, the perfect supercell gains nothing that matters in PBEsol, so the rearrangement is the defect's own, and reaches too far for this cell. The study goes on without counting those runs of the defect, so none of the numbers below is settled. That leaves no calculated state at a charge of −4, though one there may be stable. It may lie far lower, so any formation energy below may be far too high, and any charge beyond those that were calculated is a guess.", "Our DFT code then relaxed the perfect cell and ten of the defect's structures in DD-RSH-CAM, on the same lattice but without dispersion forces. The perfect cell's atoms moved by up to 0.03 Å, which gained 0.12 eV, and the defect's structures were given the same moves beforehand. The valence-band top and the gap of 2.16 eV are DD-RSH-CAM's by our DFT code for the crystal's own cell, whose atoms were relaxed likewise, but on a k-mesh and with its symmetry kept. That widened the gap by 0.04 eV. DD-RSH-CAM's share of exact exchange falls from 100% at short range to 11% at long range, which is the inverse of the crystal's electronic permittivity, and is half way between at 0.4 Å.", "At each structure's end our DFT code searched for a lower electronic state, with the net spin free. The atoms were held in that search, so it can miss a state that is lower only once they have moved. At a charge of 0 the state that counts is that search's, with no net spin, and lies 0.34 eV below the state with two unpaired electrons from which the search began, which is part of its gain on relaxing.", "As the Fermi level rises through the gap, the defect's charge goes from +2 to +1, then 0, then −1, then −2. (+2/+1) lies 0.64 eV above the valence-band top and 1.52 eV below the conduction-band bottom. (+1/0) lies 1.25 eV above the valence-band top and 0.91 eV below the conduction-band bottom. (0/−1) lies 1.32 eV above the valence-band top and 0.84 eV below the conduction-band bottom. (−1/−2) lies 2.07 eV above the valence-band top and 0.09 eV below the conduction-band bottom.", "Counting from the valence-band top, the study from r²SCAN+rVV10's energies, in HSE06's gap of 2.0 eV, has (+2/+1) at 0.64 eV; (+1/−1) at 1.13 eV; (−1/−2) at 1.88 eV. That puts (+2/+1) 1.36 eV, (+1/−1) 0.87 eV and (−1/−2) 0.12 eV below HSE06's conduction-band bottom.", "At a charge of +2, it has 5 Se at 2.36 to 2.85 Å, where As had 3 Se at 2.39 to 2.43 Å, and lies 0.7 Å off the site. At a charge of +1, with one unpaired electron and 69% of the atoms' spin on one Ta, it has 4 Se at 2.41 to 2.58 Å, where As had 3 Se at 2.39 to 2.43 Å, and lies 0.6 Å off the site. At a charge of 0, it has 4 Se at 2.31 to 2.58 Å and 1 As at 2.75 Å, where As had 3 Se at 2.39 to 2.43 Å, and lies 0.8 Å off the site, and one Se atom has moved 0.7 Å away from the defect's site. At a charge of −1, with one unpaired electron and 57% of the atoms' spin on one As, it has 5 Se at 2.38 to 2.72 Å and 1 As at 2.70 Å, where As had 3 Se at 2.39 to 2.43 Å, and lies 1.0 Å off the site, and one Se atom has moved 1.2 Å away from the defect's site. At a charge of −2, it has 6 Se at 2.50 to 2.83 Å and 1 As at 2.70 Å, where As had 3 Se at 2.39 to 2.43 Å, and lies 0.9 Å off the site, and one Se atom has moved 1.2 Å towards the defect's site.", "The defect's own relaxation in DD-RSH-CAM gained 0.02 eV at +2, 0.03 eV at +1, 0.38 eV at 0, 0.04 eV at −1, 0.06 eV at −2 and 0.07 eV at −3.", "At a charge of 0 the defect can capture a hole from the valence-band top, which frees 1.25 eV. Its luminescence isn't settled, since its levels aren't, so these numbers are only for information. The atoms then move, by 11.3 amu^½ Å in mass-weighted distance, and give 0.74 eV to phonons, so the emission peaks at 0.51 eV. Of that relaxation, 0.03 eV is the correction for the cell's size, mostly for the ions' polarisation beyond it. The motion and its forces are only those within the cell. By the forces that set off that motion, the phonons' mean energy is 11 meV, and so the Huang–Rhys factor is 66. That makes the band 0.21 eV wide at half its height in the cold, and 0.46 eV at 300 K. The two states' parabolas cross 0.09 eV up, which is the classical barrier to capture without light. Any error in DD-RSH-CAM's gap passes into these energies.", "At a charge of +2, 0, −2 and −4 at least one starting structure didn't settle, or moved atoms too far out for this cell, and is left out. Where Ta has a partly filled d or f shell, its levels are less sure, since its starting structures and spins come from semilocal functionals, and a hybrid too can misplace such a shell. That near the conduction-band bottom, and at so high a charge, (−1/−2) may not lie in the gap at all, given the error of the correction for the cell's size.", "These further numbers aren't settled. States at a charge of +2, 0 and −4 aren't counted, since a rearrangement reached the far half of the cell before the hybrid's own relaxation. If they are counted, then by DD-RSH-CAM's own states, at +2, +1, 0, −1, −2, −3 and −4, (+2/+1) lies 0.72 eV above the valence-band top, the uncounted state at a charge of 0 misses being stable by 0.13 eV and the uncounted state at a charge of −4 misses being stable by 0.03 eV."]}, "run_times": ["HSE06 single point, with a search for lower states, in our DFT code, 2 runs (60 atoms): 222 to 681 s each on 8 vCPUs (AMD EPYC, Intel Xeon).", "HSE06 relaxation, with a search for lower states, in our DFT code (60 atoms): 16 s on one H200.", "HSE06 band edges of the host in our DFT code (20 atoms): 18 s on 16 vCPUs (AMD EPYC).", "HSE06 relaxation of the host's own cell in our DFT code (20 atoms): 133 s on 8 vCPUs (Intel Xeon).", "HSE06 band edges of the host in our DFT code (20 atoms): 52 s on 8 vCPUs (AMD EPYC).", "HSE06 relaxation, with a search for lower states, in our DFT code, 11 runs (60 atoms): 385 to 5,796 s each on 8 vCPUs (AMD EPYC, Intel Xeon).", "DD-RSH-CAM single point, with a search for lower states, in our DFT code, 2 runs (60 atoms): 384 to 472 s each on 8 vCPUs (AMD EPYC).", "DD-RSH-CAM relaxation, with a search for lower states, in our DFT code, 12 runs (60 atoms): 313 to 6,457 s each on 8 vCPUs (AMD EPYC, Intel Xeon).", "DD-RSH-CAM band edges of the host in our DFT code (20 atoms): 24 s on 16 vCPUs (AMD EPYC).", "DD-RSH-CAM relaxation of the host's own cell in our DFT code (20 atoms): 84 s on 8 vCPUs (AMD EPYC).", "DD-RSH-CAM band edges of the host in our DFT code (20 atoms): 127 s on 8 vCPUs (Intel Xeon)."]}